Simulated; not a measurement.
{"formula": "Ba4MgSn3O12", "space_group": "Im-3m", "property": "band gap", "method": {"name": "HSE06, without phonons or spin–orbit coupling", "program": "dft", "known_error": "In our tests HSE06 and r²SCAN disagreed on which magnets are half-metals, as on Co₂MnSi and Co₂FeSi, and we have no test of one spin's gap against measurement."}, "notes": ["HSE06 exaggerates a metal's splitting of the spins, and can make a half-metal of one that really has no such gap, or no moments.", "The calculation keeps the crystal's symmetry, so it could miss a gap that needs orbitals or charges to order, or atoms to pair.", "The remaining notes are on the crystal's structure and ground state.", "r²SCAN can give a metal moments that are too large, or that the real one lacks, and can choose the wrong order."], "caution": "The crystal's structure or ground state is in some doubt; see the notes after the results.", "structure": {"cell": {"a": 8.28}, "sites": [["Ba", "8c", 0.25, 0.25, 0.25], ["Mg", "2a", 0, 0, 0], ["Sn", "6b", 0, 0.5, 0.5], ["O", "12d", 0.25, 0, 0.5], ["O", "12e", 0.2543, 0, 0]], "relaxed_in": "r²SCAN", "starting_structure": "a calculated one from the Alexandria database"}, "values": {"band_gap_eV": 0.0, "gap_of_one_spin_eV": 4.44}, "ground_state": {"method": "r²SCAN", "program": "dft", "energy_above_hull_meV_per_atom": 85, "band_gap_eV": 0.0, "band_gap_with_spin_orbit_eV": 0.0, "magnetic_order": "ferromagnetic"}, "notes_on_the_results": {"notes": ["It is a half-metal in HSE06: the majority spin has a gap of 4.44 eV, with the Fermi level about 0.6 eV above the gap's lower edge.", "In r²SCAN it is a half-metal too.", "The remaining notes are on the crystal's structure and ground state.", "The ground state's Fermi level lies about 0.3 eV below a gap of about 2.9 eV, with 2 holes between them for every 20 atoms. The crystal's carriers and moments are those of holes in its anions' p bands. A functional without exact exchange spreads such holes too far, and so can a hybrid on the same symmetric structure. A real crystal would probably trap them, on single anions or in bonds between two, and not be a magnetic metal."]}, "run_times": {"this_property": ["HSE06 single point with band energies (20 atoms, 4×4×4 k-mesh, bands at 3 k-points, spin-polarised): 68 s on 16 vCPUs (AMD EPYC)."]}}